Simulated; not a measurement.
{"formula": "C10H15ClN4OSZn", "space_group": "P-1", "property": "effective masses", "method": {"name": "r²SCAN+rVV10 without spin–orbit coupling or phonons, as the bare bands' conductivity masses, averaged over each edge's carriers at 300 K", "program": "The DFT code and BoltzTraP2 26.3.1"}, "notes": ["A carrier's mass is the harmonic mean over directions.", "The distance to the next band is the least at one k-point, among the states within 0.1 eV of the edge.", "A density-of-states mass gives the effective density of states at 300 K, and can lie under the conductivity mass where a band isn't parabolic.", "Values are capped at 50 mₑ. A heavier mass is only rough, and the interpolation's noise can make it far too light.", "Coordinates of k are in the reciprocal axes of the conventional cell.", "The remaining notes are on the crystal's structure and ground state.", "In a crystal of molecules, the gap in r²SCAN+rVV10 was typically 35 to 45% narrower than by G₀W₀ in our tests."], "structure": {"cell": {"a": 7.306, "b": 9.525, "c": 9.582, "alpha": 103.35, "beta": 95.37, "gamma": 98.12}, "sites": [["Zn", "2i", 0.2351, 0.391, 0.1701], ["C", "2i", 0.0967, 0.8265, 0.3618], ["C", "2i", 0.1141, 0.6794, 0.3368], ["C", "2i", 0.1239, 0.8979, 0.2522], ["C", "2i", 0.1671, 0.8199, 0.1216], ["C", "2i", 0.1867, 0.6738, 0.1061], ["C", "2i", 0.235, 0.5865, 0.974], ["C", "2i", 0.3189, 0.2309, 0.8677], ["C", "2i", 0.3651, 0.1801, 0.6122], ["C", "2i", 0.3764, 0.9888, 0.7488], ["C", "2i", 0.4082, 0.6008, 0.6338], ["O", "2i", 0.4879, 0.4814, 0.2907], ["N", "2i", 0.1606, 0.6057, 0.2134], ["N", "2i", 0.2585, 0.4544, 0.9731], ["N", "2i", 0.3032, 0.3677, 0.8552], ["N", "2i", 0.3503, 0.1372, 0.7477], ["H", "2i", 0.0593, 0.8806, 0.465], ["H", "2i", 0.0896, 0.6187, 0.418], ["H", "2i", 0.1095, 1.0122, 0.2666], ["H", "2i", 0.186, 0.8711, 0.0328], ["H", "2i", 0.2476, 0.6325, 0.8809], ["H", "2i", 0.2434, 0.9196, 0.749], ["H", "2i", 0.2739, 0.2584, 0.5998], ["H", "2i", 0.2833, 0.5299, 0.5698], ["H", "2i", 0.3232, 0.0827, 0.5233], ["H", "2i", 0.3679, 0.6932, 0.7084], ["H", "2i", 0.4709, 0.988, 0.8435], ["H", "2i", 0.4263, 0.459, 0.7592], ["H", "2i", 0.4364, 0.9438, 0.6517], ["H", "2i", 0.5084, 0.2286, 0.6073], ["H", "2i", 0.4969, 0.6412, 0.5616], ["S", "2i", 0.2987, 0.1704, 0.0224], ["Cl", "2i", 0.0639, 0.3013, 0.3271]], "relaxed_in": "r²SCAN+rVV10", "starting_structure": "a measured one from the Crystallography Open Database"}, "values": {"electron_mass_mₑ": 30, "electron_masses_by_direction_mₑ": {"at 24° from [1−10]": 15, "at 11° from [110]": "over 50", "at 11° from the normal to the ab plane": "over 50"}, "electron_density_of_states_mass_mₑ": 11, "effective_density_of_conduction_states_at_300_K_per_cm3": 9.5e+20, "conduction_bottom_at": "zone-boundary point k = (0.5, −0.5, 0)", "distance_to_the_next_conduction_band_eV": 0.19, "hole_mass_mₑ": 6.9, "hole_masses_by_direction_mₑ": {"at 24° from a": 3.5, "at 24° from [111]": 8.3, "at 9° from c": 31}, "hole_density_of_states_mass_mₑ": 5.8, "effective_density_of_valence_states_at_300_K_per_cm3": 3.5e+20, "valence_top_at": "zone-boundary point k = (0, 0, 0.5)", "distance_to_the_next_valence_band_eV": 0.16}, "ground_state": {"method": "r²SCAN+rVV10", "program": "dft", "energy_above_hull_meV_per_atom": 229, "magnetic_order": "none"}, "notes_on_the_results": {"notes": ["Electrons, whose edge lies at the zone-boundary point k = (0.5, −0.5, 0): 14.8 mₑ at 24° from [1−10], 52 at 11° from [110] and 73 at 11° from the normal to the ab plane, with a harmonic mean of 29.8. Their density-of-states mass, with all bands and valleys, is 11.2 mₑ. At the edge's own wavevector, the next band lies 0.39 eV higher. Among the states within 0.1 eV of the edge, that vertical distance falls to about 0.19 eV.", "The remaining notes are on the crystal's structure and ground state.", "Its volume ends 6% smaller than in the measured structure from which it began. The calculation leaves out thermal and zero-point expansion."], "on_the_method": {"known_error": "We have no test on crystals of molecules or on bands as narrow as its electrons' and holes', whose masses depend strongly on the functional, and whose real carriers often hop as small polarons."}}, "run_times": {"this_property": ["r²SCAN+rVV10 single point with band energies, 5 runs (66 atoms, 18 k-points): from 25 s (bands at 50 k-points) to 1.7 min (bands at 320 k-points) on 16 vCPUs (Intel Xeon), summing to 5.7 min.", "BoltzTraP2, band interpolation and Boltzmann transport (66 atoms, 6 bands, 409 irreducible k-points): 4 s on 4 vCPUs (AMD EPYC).", "Together these used 91 vCPU-minutes."]}}